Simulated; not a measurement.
{"formula": "NaEuMnH6", "space_group": "F-43m", "property": "refractive index and optical absorption", "method": {"name": "r²SCAN by independent particles, moved to HSE06's gap, without excitons, local fields, phonons or spin–orbit coupling", "program": "dft", "known_error": "Our tests don't cover a spectrum that fails its checks."}, "notes": ["HSE06 can hold up moments and open a false gap in a compound that is really a metal, as many with one d electron or a mixed valence are.", "The remaining notes are on the crystal's structure and ground state.", "r²SCAN can make the volume of a compound of divalent Eu 5% too small.", "r²SCAN puts europium's filled 4f states too high, so the real gap may be much wider than r²SCAN's.", "r²SCAN can choose the wrong magnetic order, or give one to a crystal that really has none."], "caution": "Some of these results are doubtful; see the notes after them.", "structure": {"cell": {"a": 7.212}, "sites": [["Na", "4a", 0, 0, 0], ["Eu", "4b", 0.5, 0.5, 0.5], ["Mn", "4c", 0.25, 0.25, 0.25], ["H", "24g", 0.0224, 0.25, 0.25]], "relaxed_in": "r²SCAN", "starting_structure": "a calculated one, made by putting other elements into a structure from the Materials Project or the Crystallography Open Database and relaxing it with the learned potential PET-OMat"}, "values": {"refractive_index_at_589_nm": null, "onset_of_direct_absorption_at_1_per_μm_eV": null}, "ground_state": {"method": "r²SCAN", "program": "dft", "energy_above_hull_meV_per_atom": 0, "magnetic_order": "ferrimagnetic"}, "notes_on_the_results": {"notes": ["The unshifted direct gap is under 0.15 eV. The dipoles grow as one over that gap, and a shift doesn't shrink them, so the absorption near the edge can be far too high. So none of the figures in these notes is given as a value.", "Optical spectrum by independent particles, in the DFT code with r²SCAN, without excitons, local fields, phonons or spin–orbit coupling. Every transition is moved up by 1.30 eV, which makes the least direct gap 1.40 eV, as in HSE06. The band gap in HSE06 is 1.37 eV, and without phonons nothing is absorbed between the two.", "The transition across r²SCAN's least direct gap, at X, is weak: its Kane energy 2|p|²/m is 0.01 eV, as a mean over polarisations. No transition at that point up to 3.0 eV higher has a mean Kane energy of 1 eV.", "Averaged over polarisations, absorption reaches 1 per μm (10⁴ cm⁻¹) at 1.40 eV, which is 0.03 eV above the band gap of 1.37 eV, and 10 per μm at 1.56 eV. At 589 nm (2.10 eV) it is 73 per μm.", "Some polarisation reaches 1 per μm at 1.40 eV, and at 1.54 eV all of them do, a spread of 0.14 eV.", "Up to 8 eV, the mean ε₂, smoothed by 0.1 eV, has 6 peaks, of which the lowest in energy and the most prominent are 16 at 2.0 eV, 3.1 at 5.1 eV, 3.0 at 5.6 eV and 6.1 at 6.9 eV.", "With the ions held, the mean permittivity is 6.42 in the static limit, for a long-wave index of 2.53 and a birefringence of 0.147. At 589 nm the mean refractive index is 1.78, with a birefringence of 0.886. That photon's energy lies above the direct gap, so the index there is the real part of a complex one, and can change fast with the wavelength. The mean index doesn't rise from 656 nm to 486, where it is 4.34 and 1.60, so it has no Abbe number.", "Sunlight (AM1.5G) offers 34.1 mA/cm² above the band gap of 1.37 eV, of which a film 500 nm thick on a mirror, with no reflection at its front, absorbs 32.3. With only the radiative loss of a perfect absorber with that gap, the film's efficiency would be 31.9%.", "The shift exceeds the gap that it corrects, so the strength of the absorption near the edge is uncertain. In a magnet one shift for all transitions is crude, and those within an ion's own shell, which colour many such crystals, are missing. Its magnetic order, with its orbitals, has less symmetry than the given structure, and so adds to any difference between polarisations. Domains, or warmth, would average that part out. r²SCAN misplaces the f levels of Eu, so the transitions from or to them are unreliable.", "The order of its spins splits polarisations that the given structure makes alike, so the spread of the onsets is unsure, and the birefringence may owe something to that order.", "The remaining notes are on the crystal's structure and ground state.", "A distortion to a lower symmetry strains the crystal by up to 1.0% and shifts atoms by up to 0.03 Å, which is averaged out in the structure that is given."]}, "run_times": {"this_property": ["HSE06 single point with band energies (9 atoms, 4×4×4 k-mesh, bands at 1 k-point, spin-polarised): 7 s on 16 vCPUs (AMD EPYC).", "r²SCAN single point with independent-particle optics (9 atoms, 432 k-points, 67 bands, k·p interpolation between the k-points, spin-polarised): 1.8 min on 4 vCPUs (Intel Xeon).", "r²SCAN single point with independent-particle optics (9 atoms, 432 k-points, 1 k-point for the optics, 28 empty bands, spin-polarised): 2.0 min on 4 vCPUs (Intel Xeon).", "Together these used 17 vCPU-minutes."]}}